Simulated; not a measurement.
{"formula": "BaZn3V2O8(OH)2", "space_group": "R-3m", "property": "spin–orbit splittings at the band edges", "method": {"name": "r²SCAN with spin–orbit coupling", "program": "dft", "known_error": "In our tests on 11 semiconductors with no atom heavier than tellurium, r²SCAN's split-off energies were typically 5% under the measured ones (in Carrier and Wei, arXiv:cond-mat/0403409), while its gaps are usually too narrow, and its spin splittings have had only one test against measurement (Sakano et al., arXiv:1205.3005)."}, "notes": ["The bands, and so the gap, were made self-consistent with spin–orbit coupling, with no atom moved.", "The crystal has an inversion, which with time reversal keeps every level twofold, so no band's spins are split.", "Coordinates of k are in the reciprocal axes of the conventional cell.", "The remaining notes are on the crystal's structure and ground state.", "In our tests on thirteen oxides of pentavalent V, the gap in r²SCAN was from 13% narrower than the measured one to 30% wider, and more often wider."], "values": {"r²SCAN_gap_without_the_coupling_eV": 3.27, "r²SCAN_gap_with_the_coupling_eV": 3.26, "valence_top_at": "zone-boundary point k = (0, 0, 1.5)", "conduction_bottom_at": "zone-boundary point k = (0.5, 0, 0.5)", "valence_spin_splitting_meV": 0, "valence_spin_splitting_coefficient_α_eV_Å": 0, "conduction_spin_splitting_meV": 0, "conduction_spin_splitting_coefficient_α_eV_Å": 0}, "structure": {"cell": {"a": 5.941, "c": 20.941}, "sites": [["Ba", "3a", 0, 0, 0], ["Zn", "9d", 0.5, 0, 0.5], ["V", "6c", 0, 0, 0.4121], ["O", "6c", 0, 0, 0.2102], ["O", "6c", 0, 0, 0.3326], ["O", "18h", 0.1607, 0.8393, 0.562], ["H", "6c", 0, 0, 0.2577]], "relaxed_in": "r²SCAN", "starting_structure": "a measured one from the Crystallography Open Database"}, "ground_state": {"method": "r²SCAN", "program": "dft", "energy_above_hull_meV_per_atom": 0, "magnetic_order": "none"}, "notes_on_the_results": {"notes": ["Without the coupling, neither edge is a threefold level that lies clear of the other bands, so no split-off energy is given."]}, "run_times": {"this_property": ["r²SCAN+SOC single point with band energies (18 atoms, 50 k-points, with a search for the band edges over many further k-points): 11 s on 16 vCPUs (AMD EPYC)."]}}